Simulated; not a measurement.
{"formula": "Mg5Au2Sn2", "space_group": "Cmce", "property": "orbital make-up of the electronic states", "method": {"name": "r²SCAN, with Löwdin's projections of the states", "program": "our DFT code", "known_error": "In our tests on 61 crystals, our DFT code and VASP agreed within 0.05 eV on a centre and 1 point on a share nine times in ten, but another choice of orbitals often changes a share by 10 to 60% of itself, and typically moves a centre by 0.1 eV, or by 0.3 for an early metal's d and 0.7 for a metal's p."}, "notes": ["Our DFT code projects the states on free atoms' orbitals, made orthogonal by Löwdin's method, and our own script averages over energy, so counts and shares are approximate.", "A shell's centre is the mean energy of the middle 80% of its filled states, over all its element's atoms, and its marks are the means around their 10% and 90% points. Its count includes its share of the bonds, so a formally empty shell has one too.", "Energies are from the Fermi level, and states are counted down to −12 eV, or −17 for Sn 5s and Sn 5p. A shell may have gaps between its marks, so its centre is a mean and needn't be a level. Weight in a distant band can pull a mark far out, and the centre too.", "Densities of states are of both spins, and are converged to about 5%, except beside narrow peaks and in dips. Those at the Fermi level are averaged over about 0.1 eV, so beside a steep edge they take in its tail.", "These states are calculated without spin–orbit coupling, which would split Au 5d and Sn 5p."], "caution": "Some of these results are doubtful; see the notes after them.", "structure": {"cell": {"a": 14.549, "b": 7.335, "c": 7.395}, "sites": [["Mg", "4a", 0, 0, 0], ["Mg", "16g", 0.1204, 0.1603, 0.3374], ["Au", "8f", 0, 0.1382, 0.6384], ["Sn", "8d", 0.2117, 0, 0]], "relaxed_in": "r²SCAN", "starting_structure": "a calculated one from the Alexandria database"}, "values": {"filled_shells": {"Au 5d": {"electrons_per_atom": 9.8, "centre_eV": -5.17, "lower_mark_eV": -5.9, "upper_mark_eV": -4.3}, "Sn 5s": {"electrons_per_atom": 1.8, "centre_eV": -7.14, "lower_mark_eV": -8.8, "upper_mark_eV": -2.9}, "Sn 5p": {"electrons_per_atom": 3.6, "centre_eV": -2.23, "lower_mark_eV": -5.1, "upper_mark_eV": -0.5}}, "states_at_the_fermi_level_per_eV_per_atom": 0.31, "mean_states_per_eV_per_atom_in_ranges_from_the_fermi_level": {"−1.5 to 0 eV": 0.36, "−0.3 to 0 eV": 0.34, "0 to 0.3 eV": 0.33, "0 to 1.5 eV": 0.36}, "shares_at_the_fermi_level_percent": {"Sn 5p": 45, "Sn 5s": 3, "Au 5d": 2, "the rest": 50}, "states_at_the_fermi_level_per_eV_per_atom_of_its_element": {"Au 5d": 0.032, "Sn 5s": 0.039, "Sn 5p": 0.64}}, "ground_state": {"method": "r²SCAN", "program": "our DFT code", "energy_above_hull_meV_per_atom": 98, "magnetic_order": "none"}, "notes_on_the_results": {"notes": ["Within 1.5 eV of the Fermi level the density of states, per eV and atom and averaged over about 0.1 eV, is highest (0.43) at the upper end of that range. Within 1.5 eV of the Fermi level it is lowest (0.30) at +0.05 eV.", "The rest of the states lies in shells that aren't named, such as most elements' outer s, or in no orbital, as between the atoms. At the Fermi level it is so large that the named shells are a poor description. Most metals' empty p shells aren't projected on, so their neighbours' counts and shares take in part of that weight."]}, "run_times": {"this_property": ["Our DFT code, r²SCAN single point with density of states (18 atoms, 180 k-points, 900-point k-mesh for the density of states): 62 s on 16 vCPUs (Intel Xeon)."]}}